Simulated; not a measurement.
{"formula": "Ni14RhCu", "space_group": "Amm2", "property": "electric field gradients and quadrupole couplings", "method": {"name": "r²SCAN", "program": "our DFT code", "known_error": "In our tests on 74 crystals, none a known magnet or with a U, 83 quadrupole couplings lay typically 10% from the measured ones, but small ones can be far off, and in four salts with nearly degenerate d orbitals Fe's Mössbauer splittings were mostly 1.6 to 3 times too large."}, "notes": ["The gradients are for atoms at rest. Vzz is the tensor's principal value of largest size. A coupling is the size of eQVzz/h, for the isotope's tabulated quadrupole moment Q (Stone, IAEA, INDC(NDS)-0833, 2021). A site's number counts its element's sites in the structure's order.", "The gradients are those of the magnetic state, whose order, uneven filling of the orbitals or slight distortion can give a site a gradient or an asymmetry that the structure's symmetry forbids. Where it makes a site's atoms differ, the largest is given. An NQR line leaves out the hyperfine field of that order, which would split it.", "The remaining notes are on the crystal's structure and ground state.", "r²SCAN can give a metal moments that are too large, or that the real one lacks, and can choose the wrong order."], "caution": "Some of these results are doubtful; see the notes after them.", "structure": {"cell": {"a": 8.123, "b": 4.965, "c": 8.616}, "sites": [["Ni", "2a", 0, 0, 0], ["Ni", "2a", 0, 0, 0.5005], ["Ni", "4c", 0.2472, 0, 0.1651], ["Ni", "4c", 0.2484, 0, 0.666], ["Ni", "4d", 0, 0.2505, 0.7492], ["Ni", "4e", 0.5, 0.2483, 0.082], ["Ni", "8f", 0.2454, 0.2485, 0.9172], ["Rh", "2b", 0.5, 0, 0.3323], ["Cu", "2b", 0.5, 0, 0.8325]], "relaxed_in": "r²SCAN", "starting_structure": "a calculated one from the Alexandria database"}, "values": {"sites": {"Ni1": {"Vzz_1e21_V_per_m2": -1.28, "asymmetry": 0.27, "isotope": "61Ni", "quadrupole_coupling_size_MHz": 5.02, "highest_NQR_line_MHz": 2.54}, "Ni2": {"Vzz_1e21_V_per_m2": 1.23, "asymmetry": 0.38, "isotope": "61Ni", "quadrupole_coupling_size_MHz": 4.8, "highest_NQR_line_MHz": 2.46}, "Ni3": {"Vzz_1e21_V_per_m2": -1.21, "asymmetry": 0.08, "isotope": "61Ni", "quadrupole_coupling_size_MHz": 4.74, "highest_NQR_line_MHz": 2.37}, "Ni4": {"Vzz_1e21_V_per_m2": -1.95, "asymmetry": 0.2, "isotope": "61Ni", "quadrupole_coupling_size_MHz": 7.62, "highest_NQR_line_MHz": 3.84}, "Ni5": {"Vzz_1e21_V_per_m2": null}, "Ni6": {"Vzz_1e21_V_per_m2": -1.94, "asymmetry": 0.22, "isotope": "61Ni", "quadrupole_coupling_size_MHz": 7.59, "highest_NQR_line_MHz": 3.82}, "Ni7": {"Vzz_1e21_V_per_m2": -1.53, "asymmetry": 0.33, "isotope": "61Ni", "quadrupole_coupling_size_MHz": 5.98, "highest_NQR_line_MHz": 3.04}, "Rh": {"Vzz_1e21_V_per_m2": -0.57, "asymmetry": 0.29}, "Cu": {"Vzz_1e21_V_per_m2": 0.46, "asymmetry": 0.1, "Vzz_axis": "along a", "isotope": "63Cu", "quadrupole_coupling_size_MHz": 2.45, "highest_NQR_line_MHz": 1.23}}}, "ground_state": {"method": "r²SCAN", "program": "our DFT code", "energy_above_hull_meV_per_atom": 35, "magnetic_order": "ferromagnetic"}, "notes_on_the_results": {"notes": ["In 10²¹ V/m², Vzz comes out as +0.16 (asymmetry 0.45) at Ni5. That isn't given as a value, since it changes much with the k-points.", "At Cu, a coarser mesh of k-points changes the gradient by 11%.", "By Löwdin's projections, Cu's d orbitals hold 9.72 electrons, and dxy + dx²−y² − (dxz + dyz)/2 − dz² is −0.02, with z along the axis of Vzz. These counts move charge from anions to cations, so they compare only between sites with like neighbours, and to about 0.03 electron. A positive imbalance makes Vzz more positive, but uneven p orbitals, which aren't counted, often outweigh it.", "The gradient at Ni1, Ni2, Ni3, Ni4, Ni6 and Ni7 is less sure than the known error says. In our repeats of gradients over 0.3 × 10²¹ V/m² that passed our other checks, our DFT code's and VASP's sizes differed by over a quarter at 17 of 48 sites of Ni and 12 of 44 of Ir, against 4% of all others.", "At Ni1, Ni2, Ni3, Ni4, Ni6, Ni7 and Rh, a coarser mesh of k-points may change the gradient by up to a quarter, or by 0.04 × 10²¹ V/m² where it is small."]}, "run_times": {"this_property": ["Our DFT code, r²SCAN single point with electric field gradients, 2 runs (16 atoms, spin-polarised): 6.5 min (480 k-points) and 10 min (1,080 k-points) on 16 vCPUs (Intel Xeon).", "Our DFT code, r²SCAN single point (16 atoms, 1,296 k-points, spin-polarised): 4.7 min on 16 vCPUs (AMD EPYC).", "Together these used 5.8 vCPU-hours."]}}